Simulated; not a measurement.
{"formula": "Cr2FeN", "space_group": "Cmcm", "property": "magnetocrystalline anisotropy and orbital moments", "method": {"name": "r²SCAN with spin–orbit coupling, in the projected form, by second variation, summed by tetrahedra, without the spins' canting", "program": "dft", "known_error": "On 20 ferromagnetic metals in our tests, given their measured structures and orders, it had the measured easy direction for 16 and the anisotropy constant within a factor of two for 10, but another order can reverse its sign. r²SCAN has no unique form for spins that can tilt. On 60 random magnets with small cells, in the DFT code but with smearing, older PAW data and coarser k-meshes, the spin–orbit part in its multicollinear form, which we trust less, differed from the projected form's by a median of 21%, and had the other sign for 6."}, "notes": ["In the calculated order, spins are opposed in all of the Cr–Fe pairs at 2.59 Å and in none of the Cr–Cr pairs at 2.70 Å. The real crystal's pattern can be another.", "The remaining notes are on the crystal's structure and ground state.", "r²SCAN can give a metal moments that are too large, or that the real one lacks, and can choose the wrong order.", "r²SCAN puts the magnetic metals Cr, Fe and Co too low in energy beside many of their compounds, so this crystal's energy above the hull may be too high."], "values": {"anisotropy_constant_MJ_per_m3": 0.57, "anisotropy_energy_meV_per_magnetic_atom": 0.051, "easy_axis": "b", "hard_axis": "c", "direction_is_clear_of_the_k_point_error": true, "orbital_moments_μB": {"spins along b": {"Cr": -0.011, "Fe": 0.059}, "spins along a": {"Cr": -0.018, "Fe": 0.054}}}, "structure": {"cell": {"a": 2.702, "b": 4.791, "c": 13.349}, "sites": [["Cr", "8f", 0, 0.3392, 0.0912], ["Fe", "4c", 0, 0.9732, 0.25], ["N", "4a", 0, 0, 0]], "relaxed_in": "r²SCAN", "starting_structure": "a calculated one from the Open Quantum Materials Database"}, "ground_state": {"method": "r²SCAN", "program": "dft", "energy_above_hull_meV_per_atom": 277, "magnetic_order": "antiferromagnetic"}, "notes_on_the_results": {"notes": ["Spin–orbit coupling is added to the collinear state by second variation. In r²SCAN the spin moments within atomic spheres are Cr ±1.90, Fe ±2.99, N ±0.05 μB. The magnetic atoms are taken to be those of Cr and Fe.", "The easiest direction is b. Spins along a cost 0.051 meV per magnetic atom more, and along c, the hardest, 0.072. The barrier between the first two is K = 0.57 MJ/m³, to within about 0.04 from the k-points and how they are summed.", "In meV per magnetic atom, the energy along a less that along b is made of +0.098 from spin–orbit coupling in second variation with smearing, +0.000 from removing the smearing and −0.046 from the dipolar fields between the atoms (without a sample's shape). Half the change in each element's spin–orbit energy is Cr +0.018, Fe +0.079, N +0.000. That splits what two elements cause together equally between them, and would add up to the first part if second order were exact.", "Orbital moments are means over a site's atoms, projected on orthogonalised (Löwdin) atomic orbitals, in second variation, and positive where parallel to the atom's spin.", "The dipolar part is summed over the spin density of the run without spin–orbit coupling. It leaves out each atom's field on itself, taking an atom to be all the points that lie nearest to it. With touching spheres as the atoms, it would be −0.044 meV per magnetic atom, in place of −0.046.", "In its projected form, r²SCAN sees the spin density only along the direction that is being tested, so a tilt of the spins away from that direction has no exchange field. Symmetry lets the spins cant when they lie along some of these directions. The projected form leaves out the energy of that canting, which can exceed the whole anisotropy, and reverse its sign.", "The finest k-mesh has 2,352 points. The directions' energies are summed on it by tetrahedra, which have no smearing but converge more slowly with the k-mesh. The density, the spin and orbital moments and the elements' shares have a Gaussian smearing of 0.1 eV. The PAW data and the cutoff, of 561 eV, are the defaults of the DFT code.", "The anisotropy is for 0 K, and includes the dipolar energy. We haven't tested the orbital moments against measurements. The anisotropy belongs to the distorted crystal, and can be quite different in space group P6_3/mmc, with which the relaxation began.", "The remaining notes are on the crystal's structure and ground state.", "The crystal's relaxation began in space group P6_3/mmc with 8 atoms in the primitive cell, and didn't keep that symmetry."]}, "run_times": {"this_property": ["r²SCAN single point (16 atoms, 294 k-points, spin-polarised): 42 s on 8 vCPUs (Intel Xeon).", "NumPy and SciPy, dipolar sum over the spin density: 5 s on 8 vCPUs (Intel Xeon).", "r²SCAN single point with force-theorem magnetic anisotropy, continued from the converged state (16 atoms, 294 k-points, 2,352-point k-mesh for the non-self-consistent bands, spin-polarised): 9.5 min on 8 vCPUs (Intel Xeon).", "Together these used 82 vCPU-minutes."]}}